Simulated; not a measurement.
{"formula": "LaBi5O9", "space_group": "Cm", "property": "second-order optical susceptibility", "method": {"name": "r²SCAN perturbation theory to third order, for the electrons at low frequency with the ions held", "program": "The DFT code, with our own scripts for the figures over directions", "known_error": "In our tests on 17 crystals with gaps over 1.5 eV in r²SCAN, a main entry was typically 15% from the one measured with infrared light and at worst 3 times it, in NaNO₂, and small entries were far rougher."}, "notes": ["The response has local fields but no excitons, and keeps r²SCAN's own gap, which is about 1.7 eV on its k-mesh, though a mesh can miss the band edges.", "d is half of χ⁽²⁾, in Voigt's notation with x along a, y along b and z normal to both. Symmetry, and Kleinman's at low frequency, gives the entries that aren't listed, and all change sign in the inverted crystal.", "A powder's d is Kurtz and Perry's root mean square over orientations, which ignores phase matching. The largest d is a size, without its sign.", "Where a cation has a lone pair, as Pb, Bi and Sn can, r²SCAN can greatly overstate the polar distortion, as it did in PbTiO₃ and Sn₂P₂S₆.", "The tests that give the known error had no compound of Bi.", "The values leave out spin–orbit coupling.", "The remaining notes are on the crystal's structure and ground state.", "The gap in r²SCAN is typically 20 to 30% too narrow, by our tests."], "caution": "Some of these results are doubtful; see the notes after them.", "values": {"powder_d_pm_per_V": 13.7, "largest_d_with_pump_and_harmonic_polarised_alike_pm_per_V": 17.1, "light_polarised_for_that_d": "at θ = 53° from z and φ = 180° from x", "d_pm_per_V": {"d12": 11.5, "d11": 11.5, "d13": 11.2, "d33": 5.26, "d31": -2.37, "d32": 1.41}, "refractive_indices_for_light_polarised": {"at θ = 84° from z and φ = 0° from x": 2.33, "at θ = 6° from z and φ = 180° from x": 2.385, "along b": 2.424}, "miller_ratio_pm_per_V": 0.135}, "structure": {"cell": {"a": 18.819, "b": 3.968, "c": 6.908, "beta": 97.45}, "sites": [["La", "2a", 0, 0, 0], ["Bi", "2a", 0.1577, 0, 0.3979], ["Bi", "2a", 0.3307, 0, 0.0764], ["Bi", "2a", 0.4778, 0, 0.4919], ["Bi", "2a", 0.6626, 0, 0.8857], ["Bi", "2a", 0.8267, 0, 0.6267], ["O", "2a", 0.0484, 0, 0.3526], ["O", "2a", 0.1464, 0, 0.055], ["O", "2a", 0.2764, 0, 0.7711], ["O", "2a", 0.3619, 0, 0.4539], ["O", "2a", 0.4463, 0, 0.1402], ["O", "2a", 0.5516, 0, 0.8506], ["O", "2a", 0.6541, 0, 0.557], ["O", "2a", 0.8605, 0, 0.9573], ["O", "2a", 0.9445, 0, 0.6534]], "relaxed_in": "r²SCAN", "starting_structure": "a calculated one from the Materials Project"}, "ground_state": {"method": "r²SCAN", "program": "dft", "energy_above_hull_meV_per_atom": 77, "magnetic_order": "none"}, "notes_on_the_results": {"notes": ["Miller's ratio is the powder's d over the cube of the mean linear susceptibility. The run bounds its own numerical error at 0.05 pm/V in an entry of d.", "A vibration at Γ is imaginary, at 74i cm⁻¹, so in r²SCAN the crystal would distort, unless zero-point motion or heat holds it. The values are for the structure as it stands.", "The remaining notes are on the crystal's structure and ground state.", "The crystal's relaxation moved far from the starting structure."]}, "run_times": {"this_property": ["r²SCAN DFPT Raman tensors and χ⁽²⁾ with their ground state (15 atoms, 36 k-points, 243-point k-mesh for the density and further k-points of its own for the field's response): 1.9 min on 16 vCPUs (AMD EPYC)."]}}